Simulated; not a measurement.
{"formula": "Mn2CrF6", "space_group": "P4_2/mnm", "property": "electric field gradients and quadrupole couplings", "method": {"name": "r²SCAN+U (U = 1.7 eV on Mn and 1 eV on Cr)", "program": "dft", "known_error": "In our tests on 74 crystals, none a known magnet or with a U, 83 quadrupole couplings lay typically 10% from the measured ones, but small ones can be far off, and in four salts with nearly degenerate d orbitals Fe's Mössbauer splittings were mostly 1.6 to 3 times too large."}, "notes": ["The gradients are for atoms at rest. Vzz is the tensor's principal value of largest size. A coupling is the size of eQVzz/h, for the isotope's tabulated quadrupole moment Q (Stone, IAEA, INDC(NDS)-0833, 2021). A site's number counts its element's sites in the structure's order.", "The gradients are those of the magnetic state, whose order, uneven filling of the orbitals or slight distortion can give a site a gradient or an asymmetry that the structure's symmetry forbids. Where it makes a site's atoms differ, the largest is given. An NQR line leaves out the hyperfine field of that order, which would split it.", "The remaining notes are on the crystal's structure and ground state.", "In our tests on five chlorides and bromides, the gap in r²SCAN with a U was up to 1.5 eV too narrow. We have tested no fluoride, whose gap may be several eV too narrow.", "r²SCAN+U can choose the wrong magnetic order, or give one to a crystal that really has none."], "caution": "Some of these results are doubtful; see the notes after them.", "structure": {"cell": {"a": 4.79, "c": 10.18}, "sites": [["Mn", "4e", 0, 0, 0.3334], ["Cr", "2a", 0, 0, 0], ["F", "4f", 0.2955, 0.2955, 0], ["F", "8j", 0.305, 0.305, 0.3309]], "relaxed_in": "r²SCAN+U (U = 1.7 eV on Mn and 1 eV on Cr)", "starting_structure": "a calculated one from the Alexandria database"}, "values": {"sites": {"Mn": {"Vzz_1e21_V_per_m2": 3.68, "asymmetry": 0.8, "Vzz_axis": "at right angles to c", "isotope": "55Mn", "quadrupole_coupling_size_MHz": 29.4, "highest_NQR_line_MHz": 8.02}, "Cr": {"Vzz_1e21_V_per_m2": 10.7, "asymmetry": 0.17, "isotope": "53Cr", "quadrupole_coupling_size_MHz": 38.9, "highest_NQR_line_MHz": 19.6}, "F1": {"Vzz_1e21_V_per_m2": -6.46, "asymmetry": 0.83}, "F2": {"Vzz_1e21_V_per_m2": -5.64, "asymmetry": 0.33}}}, "ground_state": {"method": "r²SCAN+U", "program": "dft", "energy_above_hull_meV_per_atom": 25, "magnetic_order": "antiferromagnetic"}, "notes_on_the_results": {"notes": ["By Löwdin's projections, Mn's d orbitals hold 5.19 electrons, and dxy + dx²−y² − (dxz + dyz)/2 − dz² is +0.02, with z along the axis of Vzz. These counts move charge from anions to cations, so they compare only between sites with like neighbours, and to about 0.03 electron. A positive imbalance makes Vzz more positive, but uneven p orbitals, which aren't counted, often outweigh it.", "Where the asymmetry is near 1, Vzz's sign and axis say little.", "The remaining notes are on the crystal's structure and ground state.", "The lowest calculated mixture of competing phases rests on the fitted energy of Cr, with which that metal's compounds are usually off by 0.1 eV for each of its atoms, and seldom by over 0.3. Alloys and other metal-rich compounds of Cr are left out in r²SCAN+U, and one of them might lower the mixture.", "The electrons with a U may settle in several states, and this is the lowest that a search found in this cell."]}, "run_times": {"this_property": ["r²SCAN+U single point with electric field gradients (18 atoms, 192 k-points, spin-polarised): 22 s on 16 vCPUs (AMD EPYC).", "r²SCAN+U single point (18 atoms, 192 k-points, spin-polarised): 27 s on 16 vCPUs (AMD EPYC).", "Together these used 13 vCPU-minutes."]}}